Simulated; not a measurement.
{"material": "amorphous SiO₂/largely crystalline HfO₂ with an oxide layer of P", "family": "dipole layers between amorphous silica and largely crystalline hafnia", "design": {"dopant": "P", "codopant": null, "share": 50}, "added_cations_1e14_per_cm2": {"P": 7.26}, "method": "Learned potentials made this structure. NEP89 quenched the two films, and PET-MAD relaxed them, and then, with every mass set to 25 u, melted the middle of the stack at 5000 K, held it at 3200 K for 4.5 ps, cooled it to 1400 K in 9 ps and then to 100 K, and relaxed it. r²SCAN at 500 eV (PAW, Γ point, dipole correction) then relaxed it for up to 12 steps, towards 0.12 eV/Å. Atoms tagged 0 stayed where the potentials put them, and those tagged 2 moved as one body. The undoped stacks' and crystalline oxides' values were calculated beforehand in the DFT code, with the same PAW files. A threshold shift is the vacuum step of a blank, which is the same stack with a layer of HfO₂, less this stack's. In trials with P alone, no chain of bonds joined the silica to the hafnia in 3 of 16 cells. The shift of such a cell is that of two separate faces with the oxide between them, and not of a bonded gate stack.", "check_against_measurements": "This method missed its check: for six elements, differences between mean shifts were 0.32 V off, where 0.25 was allowed and predicting no change gives 0.44. That supports a large change's direction, and not its size. The other quantities are unchecked. No measured shift was compared for P.", "limits": "There is no silicon channel, gate metal or fixed charge, and the layer was put at the interface by hand. The potentials have no explicit long-range electrostatics. PET-MAD's energies favour large dipoles more than r²SCAN's do, so it probably exaggerates differences between layers. The slab's free faces can set its gap. The melt's height is fixed by an assumed volume for each oxide, which the added thickness mostly repeats.", "note": "This is one small glass. Its step scatters from glass to glass by 0.6 to 1.2 V, depending on the layer, so only the mean of many is a prediction. A state's shares are as the DFT code divides it among the atoms, and another division would give other shares.", "zero_of_the_shifts": "The blank only adds HfO₂ to HfO₂, which should shift nothing, yet its vacuum step lies 0.26 ± 0.05 V from that of the stack with no layer, for an unknown cause. So the zero of these shifts is unsure by about that much, and those from the blank were mostly more negative than the measured ones.", "threshold_shift_of_all_cells_V": {"mean": -0.386, "standard_error": 0.126, "cells": 123, "mean_from_the_stack_with_no_layer": -0.117}, "r2SCAN": {"vacuum_step_hafnia_less_silica_eV": -2.667, "slab_gap_eV": 3.475, "highest_filled_state_shares": {"Si": 0.0, "O": 0.93, "Hf": 0.01, "P": 0.05}, "lowest_empty_state_shares": {"Si": 0.0, "O": 0.39, "Hf": 0.61, "P": 0.0}, "threshold_shift_V": 1.187, "largest_force_left_eV_per_angstrom": 1.782, "dopants": {"P": {"effective_coordination_number": 3.82, "oxygen_bond_angstrom": 1.538, "share_of_its_oxygens_on_Si": 0.07, "share_of_its_oxygens_on_Hf": 0.63}}, "Si_O_Si_bridges": 47, "oxygens_on_one_Si": 2, "O_O_bonds": 0}, "structure_from_the_learned_potentials": {"cell_angstrom": [10.5, 10.5, 30.0], "elements": "Si O Si O O O O O O Si O O Si O O O Si O O O Si O O O Si O O O O O Si O Si Si Si Si Si Si O O O O O Si Si O O O Si O O Si O Si Si O O Si O Si O O O O Si O O O O O Si O O Hf O O O O O O O O Hf Hf O Hf O O Hf O O O O O O O O O Hf Hf Hf Hf Hf Hf Hf O Hf O O O O O Hf Hf Hf Hf O O O Hf O O O Hf O O O Hf O O O O O Hf Hf O O O O Hf O Hf O O O P O O O P O O O O O O O P O O O P O O O P P O P P O O", "tags": "0010100110000100011111110000010100001110001101101101011001100100011011102112212211121121212121122212121112211112112122112222112222121221121212211111111111111111111111111111", "positions_angstrom": [[4.132, 8.754, 5.724], [2.688, 8.373, 5.022], [9.706, 9.534, 11.75], [7.721, 10.191, 6.085], [8.457, 8.526, 11.942], [3.812, 10.216, 6.332], [1.936, 1.716, 5.842], [3.957, 3.11, 9.886], [4.472, 8.953, 11.917], [5.612, 3.394, 6.436], [0.353, 2.418, 7.932], [10.269, 0.332, 6.438], [8.254, 7.881, 8.259], [9.371, 2.877, 10.11], [8.756, 3.938, 7.694], [3.432, 5.638, 8.142], [9.342, 2.672, 8.525], [1.981, 1.813, 10.729], [2.249, 7.241, 11.994], [6.442, 2.404, 10.326], [3.774, 7.556, 11.427], [5.866, 4.968, 10.105], [8.052, 2.214, 12.328], [1.273, 6.486, 9.693], [0.407, 1.832, 6.394], [3.043, 1.366, 8.111], [9.001, 9.326, 8.242], [4.945, 4.82, 6.012], [0.233, 7.231, 5.343], [0.416, 8.773, 10.992], [9.237, 6.753, 5.782], [3.562, 7.651, 9.788], [8.638, 3.799, 6.067], [2.546, 6.866, 8.767], [3.883, 5.871, 6.587], [1.753, 7.31, 5.869], [0.875, 7.195, 11.103], [6.471, 2.331, 11.958], [4.162, 0.44, 10.211], [9.83, 2.774, 5.566], [2.514, 5.866, 5.692], [5.71, 3.415, 8.04], [0.232, 2.118, 12.325], [1.846, 1.679, 12.431], [7.04, 8.724, 5.866], [5.927, 3.829, 12.442], [10.185, 9.9, 13.292], [8.46, 1.379, 8.047], [5.491, 3.489, 9.593], [9.329, 0.383, 10.981], [4.424, 7.41, 6.612], [8.462, 7.023, 11.295], [5.634, 8.903, 5.062], [5.955, 5.308, 11.693], [9.397, 1.955, 11.448], [9.16, 6.843, 7.405], [8.917, 5.226, 5.354], [3.223, 1.672, 9.703], [8.076, 7.263, 9.724], [3.354, 1.25, 6.543], [6.888, 8.104, 7.387], [9.982, 6.456, 11.52], [7.098, 3.296, 5.77], [4.581, 2.198, 6.032], [8.854, 0.055, 7.198], [2.927, 0.42, 12.546], [5.535, 1.04, 12.358], [1.863, 7.658, 7.489], [7.376, 6.054, 11.975], [4.748, 6.36, 11.939], [4.314, 0.075, 11.788], [8.114, 7.74, 5.119], [9.178, 1.525, 24.924], [7.022, 1.299, 18.941], [5.095, 5.03, 20.551], [6.369, 1.523, 24.974], [9.178, 5.028, 24.921], [0.311, 2.884, 19.89], [1.439, 3.274, 23.162], [3.934, 8.524, 24.925], [4.843, 7.505, 18.974], [7.904, 5.037, 21.343], [1.567, 8.672, 19.562], [10.473, 10.272, 24.551], [9.292, 5.587, 17.974], [4.301, 3.278, 20.898], [3.929, 1.53, 24.92], [2.69, 4.974, 21.371], [7.806, 1.525, 23.451], [8.372, 5.082, 15.306], [3.97, 6.773, 22.965], [2.286, 6.698, 19.534], [9.184, 8.526, 24.924], [10.036, 3.646, 16.136], [0.083, 6.099, 15.844], [3.926, 5.028, 24.925], [6.368, 5.023, 24.975], [3.964, 3.281, 22.965], [3.954, 6.666, 20.779], [5.223, 6.774, 24.551], [9.676, 9.495, 17.327], [2.557, 5.025, 23.449], [9.059, 3.444, 20.752], [8.818, 6.813, 20.811], [1.491, 4.766, 19.726], [6.689, 3.275, 23.161], [10.476, 6.774, 24.546], [3.918, 3.611, 17.235], [8.091, 8.62, 21.455], [8.245, 1.492, 21.108], [2.868, 3.178, 19.559], [9.215, 3.273, 22.967], [8.241, 3.962, 17.038], [1.736, 1.342, 19.467], [7.806, 5.025, 23.45], [4.316, 10.316, 20.861], [9.218, 10.273, 22.967], [1.119, 5.025, 24.972], [0.26, 9.923, 15.69], [9.312, 10.146, 20.853], [1.118, 1.523, 24.978], [6.375, 8.526, 24.976], [6.692, 10.273, 23.159], [5.218, 3.275, 24.549], [8.584, 10.446, 18.919], [5.517, 1.687, 17.438], [6.694, 6.776, 23.164], [5.226, 10.273, 24.549], [1.442, 10.275, 23.162], [3.968, 10.271, 22.968], [0.686, 0.146, 20.726], [9.218, 6.776, 22.964], [10.247, 5.297, 20.547], [2.561, 8.526, 23.451], [2.555, 1.525, 23.451], [3.001, 1.416, 21.319], [10.261, 8.229, 20.315], [1.445, 6.776, 23.157], [7.87, 3.194, 19.072], [10.469, 3.273, 24.551], [0.793, 10.159, 18.326], [7.81, 8.525, 23.452], [1.125, 8.523, 24.974], [2.828, 8.591, 21.269], [1.328, 1.101, 14.169], [2.343, 3.393, 17.004], [9.365, 1.264, 14.777], [4.454, 2.508, 15.137], [10.486, 4.652, 13.753], [9.89, 4.791, 15.064], [1.904, 2.025, 17.452], [5.442, 8.31, 21.118], [0.415, 7.645, 17.8], [5.481, 1.628, 20.353], [1.677, 4.571, 17.672], [7.312, 7.453, 19.432], [3.97, 4.897, 14.307], [9.89, 6.716, 17.099], [6.246, 3.878, 16.491], [8.069, 10.116, 16.156], [6.853, 1.508, 14.854], [0.099, 0.306, 14.47], [6.025, 9.778, 19.337], [8.201, 1.877, 16.967], [3.102, 10.234, 19.325], [5.136, 2.853, 16.525], [3.388, 3.574, 14.379], [2.184, 3.481, 15.455], [8.005, 1.037, 15.617], [6.014, 8.235, 19.634], [2.813, 2.925, 13.125], [8.801, 7.717, 16.735]]}, "structure_after_r2SCAN": {"cell_angstrom": [10.5, 10.5, 30.0], "elements": "Si O Si O O O O O O Si O O Si O O O Si O O O Si O O O Si O O O O O Si O Si Si Si Si Si Si O O O O O Si Si O O O Si O O Si O Si Si O O Si O Si O O O O Si O O O O O Si O O Hf O O O O O O O O Hf Hf O Hf O O Hf O O O O O O O O O Hf Hf Hf Hf Hf Hf Hf O Hf O O O O O Hf Hf Hf Hf O O O Hf O O O Hf O O O Hf O O O O O Hf Hf O O O O Hf O Hf O O O P O O O P O O O O O O O P O O O P O O O P P O P P O O", "tags": "0010100110000100011111110000010100001110001101101101011001100100011011102112212211121121212121122212121112211112112122112222112222121221121212211111111111111111111111111111", "positions_angstrom": [[4.132, 8.754, 5.724], [2.688, 8.373, 5.022], [9.504, 9.465, 11.848], [7.721, 10.191, 6.085], [8.277, 8.427, 11.956], [3.812, 10.216, 6.332], [1.936, 1.716, 5.842], [3.81, 3.221, 9.825], [4.197, 9.074, 12.007], [5.612, 3.394, 6.436], [0.353, 2.418, 7.932], [10.269, 0.332, 6.438], [8.254, 7.881, 8.259], [9.282, 2.796, 10.136], [8.756, 3.938, 7.694], [3.432, 5.638, 8.142], [9.342, 2.672, 8.525], [1.765, 1.991, 10.538], [2.117, 7.281, 11.99], [6.225, 2.453, 10.374], [3.636, 7.628, 11.466], [5.693, 5.034, 10.11], [7.82, 2.255, 12.354], [1.239, 6.533, 9.675], [0.407, 1.832, 6.394], [3.043, 1.366, 8.111], [9.001, 9.326, 8.242], [4.945, 4.82, 6.012], [0.233, 7.231, 5.343], [0.248, 8.797, 11.039], [9.237, 6.753, 5.782], [3.524, 7.671, 9.82], [8.638, 3.799, 6.067], [2.546, 6.866, 8.767], [3.883, 5.871, 6.587], [1.753, 7.31, 5.869], [0.766, 7.227, 11.066], [6.235, 2.416, 11.999], [3.96, 0.568, 10.315], [9.83, 2.774, 5.566], [2.514, 5.866, 5.692], [5.71, 3.415, 8.04], [0.028, 1.992, 12.38], [1.621, 1.84, 12.141], [7.04, 8.724, 5.866], [5.681, 3.906, 12.471], [9.963, 9.734, 13.403], [8.46, 1.379, 8.047], [5.363, 3.562, 9.564], [9.06, 0.318, 11.11], [4.424, 7.41, 6.612], [8.366, 6.954, 11.268], [5.634, 8.903, 5.062], [5.795, 5.37, 11.698], [9.154, 1.9, 11.49], [9.16, 6.843, 7.405], [8.917, 5.226, 5.354], [3.117, 1.774, 9.648], [8.017, 7.237, 9.702], [3.354, 1.25, 6.543], [6.888, 8.104, 7.387], [9.902, 6.431, 11.45], [7.098, 3.296, 5.77], [4.581, 2.198, 6.032], [8.854, 0.055, 7.198], [2.612, 0.608, 12.534], [5.281, 1.151, 12.491], [1.863, 7.658, 7.489], [7.266, 6.0, 11.936], [4.641, 6.465, 12.007], [4.06, 0.193, 11.886], [8.114, 7.74, 5.119], [7.836, 1.321, 24.954], [5.737, 1.146, 19.273], [3.771, 4.828, 20.639], [5.027, 1.319, 25.004], [7.837, 4.824, 24.952], [-0.999, 2.8, 19.823], [0.097, 3.07, 23.192], [2.592, 8.32, 24.955], [3.507, 7.324, 19.055], [6.602, 4.862, 21.37], [0.253, 8.425, 19.524], [9.131, 10.068, 24.581], [8.001, 5.402, 17.839], [2.92, 3.099, 20.943], [2.587, 1.326, 24.95], [1.327, 4.774, 21.386], [6.464, 1.321, 23.481], [7.213, 5.01, 15.214], [2.628, 6.569, 22.995], [0.995, 6.497, 19.536], [7.843, 8.322, 24.954], [9.087, 3.747, 15.898], [-1.206, 6.233, 15.799], [2.584, 4.824, 24.956], [5.026, 4.819, 25.005], [2.622, 3.077, 22.995], [2.628, 6.458, 20.812], [3.881, 6.57, 24.581], [8.364, 9.464, 17.303], [1.216, 4.821, 23.479], [7.753, 3.292, 20.718], [7.508, 6.644, 20.847], [0.182, 4.581, 19.65], [5.347, 3.071, 23.191], [9.134, 6.57, 24.576], [2.802, 3.274, 17.395], [6.754, 8.422, 21.505], [6.804, 1.311, 21.116], [1.531, 2.992, 19.589], [7.873, 3.069, 22.997], [7.205, 3.657, 16.795], [0.356, 1.189, 19.482], [6.464, 4.821, 23.48], [2.924, 10.094, 20.896], [7.876, 10.069, 22.997], [-0.223, 4.821, 25.002], [-0.779, 9.532, 15.804], [8.004, 9.961, 20.889], [-0.223, 1.319, 25.008], [5.033, 8.322, 25.006], [5.35, 10.069, 23.189], [3.876, 3.071, 24.579], [7.196, 10.233, 18.994], [4.668, 1.571, 17.48], [5.352, 6.572, 23.194], [3.884, 10.069, 24.579], [0.1, 10.071, 23.192], [2.627, 10.067, 22.998], [-0.759, 0.29, 20.863], [7.877, 6.572, 22.994], [8.909, 5.153, 20.476], [1.219, 8.322, 23.481], [1.213, 1.321, 23.482], [1.657, 1.226, 21.35], [9.016, 8.116, 20.494], [0.103, 6.572, 23.187], [6.689, 2.937, 19.028], [9.127, 3.069, 24.581], [-0.601, 10.0, 18.468], [6.469, 8.321, 23.482], [-0.216, 8.319, 25.004], [1.474, 8.391, 21.298], [0.888, 0.66, 14.854], [1.229, 3.199, 16.982], [8.875, 1.084, 14.654], [3.658, 2.467, 15.228], [9.341, 4.907, 13.605], [8.745, 4.909, 14.924], [0.652, 1.895, 17.445], [4.108, 8.073, 21.217], [-0.924, 7.478, 17.928], [4.097, 1.439, 20.472], [0.599, 4.423, 17.619], [5.966, 7.274, 19.509], [3.154, 4.923, 14.58], [8.558, 6.636, 17.107], [5.129, 3.922, 16.775], [7.121, 10.28, 15.893], [6.656, 2.241, 15.2], [-0.38, 0.009, 14.714], [4.651, 9.596, 19.47], [8.074, 1.664, 17.06], [1.71, 10.032, 19.37], [4.142, 2.791, 16.702], [2.637, 3.575, 14.506], [1.31, 3.348, 15.426], [7.637, 1.194, 15.636], [4.671, 8.047, 19.732], [2.277, 3.036, 13.123], [7.464, 7.675, 16.856]]}, "run_times": ["melt and quench of 2 cells with the learned potential PET-MAD, 64 runs (172 atoms): 2,562 to 6,478 s each on 4 vCPUs (AMD EPYC, Intel Xeon).", "r²SCAN relaxation, 127 runs (172 atoms): 106 to 929 s each on 16 vCPUs (AMD EPYC, Intel Xeon).", "HSE06 single point, 4 runs (172 atoms): 365 to 768 s each on 16 vCPUs (AMD EPYC, Intel Xeon)."]}